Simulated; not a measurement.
{"material": "InAs₀.₃₁₂₅P₀.₆₈₇₅/Hg₀.₀₆₂₅Cd₀.₉₃₇₅S on InP(110)", "family": "junctions between semiconductors of different families", "design": {"substrate": "InP", "face": "110", "first": "InAs0.3125P0.6875", "second": "Hg0.0625Cd0.9375S"}, "junction": "InAs₀.₃₁₂₅P₀.₆₈₇₅/Hg₀.₀₆₂₅Cd₀.₉₃₇₅S on InP(110)", "substrate": "InP", "face": "110", "method": "VASP. Each layer is strained to the substrate's lattice and relaxed in r²SCAN+rVV10. Its band edges are HSE06's, plus the shift that spin–orbit coupling gives the valence edge in r²SCAN. A superlattice of the two, relaxed in r²SCAN, lines them up. An alloy's conduction edge is the centre of its lowest unfolded valley. Its valence edge comes from the centre of its cell's three top levels, split again by the standard three-band formula, with its parents' calculated splitting under this strain and the cell's own strength of spin–orbit coupling.", "check_against_measurements": {"summary": "Against 14 measured junctions between families, the barrier for holes missed by 0.38 eV on average and by up to 0.75. Ten have germanium or its tin alloy as one side, six of them from one laboratory, and all ten steps came out too large in size. Only two join a III–V to a II–VI, and both came out about 0.2 eV too small. The other two, with silicon and copper chloride, came out 0.6 eV too small, and silicon-rich layers were left out of these rules after that was seen. Ten were measured on (001), where the offset depends on the interface's make-up, and all were calculated on (110). Barriers for electrons missed by 0.34 on average, their changes were no better than predicting none, and the gaps weren't scored.", "properties": {"barrier for holes": {"bar": "missed, with values 0.38 eV off on average against a bar of 0.34, though its error in a change is 0.17 where predicting no change has 0.49", "least_change_taken_as_resolved": "0.65 eV"}}, "failed": {"barrier for electrons": "an error in a change of 0.34 eV, against a bar of 0.17 and 0.33 for predicting no change"}}, "limits": "The atoms are at rest and the interfaces abrupt. Each layer is taken as coherent and uniform, whether or not it could be grown so. This method's gaps are mostly too small, by up to about 0.3 eV in cubic III–V compounds, 0.5 in cubic II–VI ones and 0.9 in ZnO, so it can close a narrow gap that is really open. Real interfaces between families mix and dope each other, which is left out. Against the centre of the top levels in cells of 256 atoms, in r²SCAN without spin–orbit coupling, an alloy's valence edge was mostly within 0.04 eV, but up to 0.12 too low in alloys of very unlike anions, whose highest, partly localised level lay up to 0.18 above it. The small cell also mixes the valleys, so the conduction edge can lie 0.3 eV above the cell's lowest level, and is then uncertain by about 0.1.", "definition": "A barrier is the step in energy that a carrier meets in passing from the first layer into the second, as the mean of the superlattice's two interfaces. For electrons it is the second layer's conduction edge less the first's, and for holes the first layer's valence edge less the second's.", "barriers_eV": {"HSE06": {"electrons": -0.148, "holes": 1.019}, "HSE06 with spin–orbit coupling": {"electrons": -0.148, "holes": 1.061}}, "alignment_as_calculated": "of type II, with electrons in the second layer and holes in the first, whose edges lie 0.90 eV apart, though its smaller barrier is near enough to zero for the method's error to change the type", "first_layer": {"material": "InAs0.3125P0.6875", "cell": "one special quasirandom structure of 32 atoms", "unstrained_a_by_Vegards_law_A": 5.948, "mean_strain_in_plane_percent": -1.06, "strain_along_growth_axis_percent": 0.74, "mean_tensile_stress_in_plane_GPa": -1.4, "mean_bond_lengths_A": {"In–As": 2.606, "In–P": 2.545}, "band_gap_eV": {"HSE06": 1.09, "HSE06 with spin–orbit coupling": 1.043}, "HSE06_valleys_above_conduction_edge_eV": {"Γ": [0.0], "L": [0.96, 0.96, 0.8, 0.8], "X": [1.12, 1.12, 1.04], "Δ": [1.19, 1.19, 1.11]}, "splitting_of_top_two_valence_bands_from_its_parents_under_this_strain_eV": 0.063, "small_cells_own_highest_level_above_the_valence_edge_eV": -0.002, "structure_before_relaxing": {"cell_A": [[8.323, 0.0, 0.0], [0.0, 11.77, 0.0], [0.0, 0.0, 8.466]], "symbols": ["In", "As", "In", "As", "In", "P", "In", "P", "In", "P", "In", "P", "In", "P", "In", "P", "In", "P", "In", "As", "In", "P", "In", "As", "In", "As", "In", "P", "In", "P", "In", "P"], "positions_A": [[0.0, 0.0, 1.058], [0.0, 1.471, 3.175], [2.081, 2.942, 3.175], [2.081, 4.414, 1.058], [0.0, 0.0, 5.291], [0.0, 1.471, 7.407], [2.081, 2.942, 7.407], [2.081, 4.414, 5.291], [0.0, 5.885, 1.058], [0.0, 7.356, 3.175], [2.081, 8.828, 3.175], [2.081, 10.299, 1.058], [0.0, 5.885, 5.291], [0.0, 7.356, 7.407], [2.081, 8.828, 7.407], [2.081, 10.299, 5.291], [4.161, 0.0, 1.058], [4.161, 1.471, 3.175], [6.242, 2.942, 3.175], [6.242, 4.414, 1.058], [4.161, 0.0, 5.291], [4.161, 1.471, 7.407], [6.242, 2.942, 7.407], [6.242, 4.414, 5.291], [4.161, 5.885, 1.058], [4.161, 7.356, 3.175], [6.242, 8.828, 3.175], [6.242, 10.299, 1.058], [4.161, 5.885, 5.291], [4.161, 7.356, 7.407], [6.242, 8.828, 7.407], [6.242, 10.299, 5.291]]}, "structure_after_relaxing": {"cell_A": [[8.323, 0.0, 0.0], [0.0, 11.77, 0.0], [0.0, 0.0, 8.474]], "symbols": ["In", "As", "In", "As", "In", "P", "In", "P", "In", "P", "In", "P", "In", "P", "In", "P", "In", "P", "In", "As", "In", "P", "In", "As", "In", "As", "In", "P", "In", "P", "In", "P"], "positions_A": [[0.005, -0.031, 1.011], [0.009, 1.425, 3.183], [2.123, 2.95, 3.222], [2.077, 4.4, 1.045], [-0.0, -0.041, 5.343], [0.009, 1.429, 7.408], [2.078, 2.902, 7.373], [2.077, 4.406, 5.313], [0.003, 5.971, 1.058], [0.007, 7.384, 3.187], [2.04, 8.896, 3.177], [2.083, 10.29, 1.044], [0.042, 5.933, 5.298], [0.006, 7.386, 7.406], [2.084, 8.85, 7.415], [2.084, 10.29, 5.311], [4.155, -0.005, 1.057], [4.151, 1.421, 3.184], [6.198, 2.912, 3.18], [6.246, 4.405, 1.043], [4.161, -0.015, 5.298], [4.152, 1.424, 7.408], [6.245, 2.864, 7.412], [6.246, 4.408, 5.312], [4.159, 5.943, 1.01], [4.156, 7.383, 3.187], [6.284, 8.886, 3.183], [6.239, 10.291, 1.044], [4.12, 5.904, 5.345], [4.155, 7.39, 7.405], [6.239, 8.84, 7.408], [6.239, 10.289, 5.31]]}}, "second_layer": {"material": "Hg0.0625Cd0.9375S", "cell": "one special quasirandom structure of 32 atoms", "unstrained_a_by_Vegards_law_A": 5.866, "mean_strain_in_plane_percent": 0.32, "strain_along_growth_axis_percent": -0.38, "mean_tensile_stress_in_plane_GPa": 0.3, "mean_bond_lengths_A": {"Cd–S": 2.541, "Hg–S": 2.563}, "band_gap_eV": {"HSE06": 1.961, "HSE06 with spin–orbit coupling": 1.957}, "HSE06_valleys_above_conduction_edge_eV": {"Γ": [0.0], "L": [1.93, 1.93, 1.98, 1.98], "X": [2.46, 2.46, 2.47], "Δ": [2.56, 2.56, 2.56]}, "splitting_of_top_two_valence_bands_from_its_parents_under_this_strain_eV": 0.02, "small_cells_own_highest_level_above_the_valence_edge_eV": 0.001, "structure_before_relaxing": {"cell_A": [[8.323, 0.0, 0.0], [0.0, 11.77, 0.0], [0.0, 0.0, 8.28]], "symbols": ["Hg", "S", "Cd", "S", "Cd", "S", "Cd", "S", "Cd", "S", "Cd", "S", "Cd", "S", "Cd", "S", "Cd", "S", "Cd", "S", "Cd", "S", "Cd", "S", "Cd", "S", "Cd", "S", "Cd", "S", "Cd", "S"], "positions_A": [[0.0, 0.0, 1.035], [0.0, 1.471, 3.105], [2.081, 2.942, 3.105], [2.081, 4.414, 1.035], [0.0, 0.0, 5.175], [0.0, 1.471, 7.245], [2.081, 2.942, 7.245], [2.081, 4.414, 5.175], [0.0, 5.885, 1.035], [0.0, 7.356, 3.105], [2.081, 8.828, 3.105], [2.081, 10.299, 1.035], [0.0, 5.885, 5.175], [0.0, 7.356, 7.245], [2.081, 8.828, 7.245], [2.081, 10.299, 5.175], [4.161, 0.0, 1.035], [4.161, 1.471, 3.105], [6.242, 2.942, 3.105], [6.242, 4.414, 1.035], [4.161, 0.0, 5.175], [4.161, 1.471, 7.245], [6.242, 2.942, 7.245], [6.242, 4.414, 5.175], [4.161, 5.885, 1.035], [4.161, 7.356, 3.105], [6.242, 8.828, 3.105], [6.242, 10.299, 1.035], [4.161, 5.885, 5.175], [4.161, 7.356, 7.245], [6.242, 8.828, 7.245], [6.242, 10.299, 5.175]]}, "structure_after_relaxing": {"cell_A": [[8.323, 0.0, 0.0], [0.0, 11.77, 0.0], [0.0, 0.0, 8.264]], "symbols": ["Hg", "S", "Cd", "S", "Cd", "S", "Cd", "S", "Cd", "S", "Cd", "S", "Cd", "S", "Cd", "S", "Cd", "S", "Cd", "S", "Cd", "S", "Cd", "S", "Cd", "S", "Cd", "S", "Cd", "S", "Cd", "S"], "positions_A": [[-0.0, -0.005, 1.033], [-0.0, 1.489, 3.116], [2.085, 2.941, 3.099], [2.081, 4.42, 1.033], [-0.0, -0.013, 5.165], [-0.0, 1.489, 7.214], [2.085, 2.941, 7.232], [2.081, 4.421, 5.165], [0.0, 5.88, 1.033], [0.0, 7.36, 3.099], [2.08, 8.819, 3.103], [2.097, 10.29, 1.033], [0.0, 5.879, 5.165], [0.0, 7.36, 7.231], [2.08, 8.819, 7.227], [2.082, 10.302, 5.165], [4.161, 0.003, 1.033], [4.161, 1.477, 3.1], [6.238, 2.941, 3.099], [6.242, 4.42, 1.033], [4.161, -0.005, 5.165], [4.161, 1.477, 7.23], [6.238, 2.941, 7.232], [6.241, 4.421, 5.165], [4.161, 5.882, 1.033], [4.161, 7.359, 3.1], [6.243, 8.819, 3.103], [6.226, 10.29, 1.033], [4.161, 5.881, 5.165], [4.161, 7.359, 7.231], [6.243, 8.819, 7.227], [6.241, 10.302, 5.165]]}}, "superlattice_before_relaxing": {"cell_A": [[8.323, 0.0, 0.0], [0.0, 11.77, 0.0], [0.0, 0.0, 33.476]], "symbols": ["In", "As", "In", "As", "In", "P", "In", "P", "In", "P", "In", "P", "In", "P", "In", "P", "In", "P", "In", "As", "In", "P", "In", "As", "In", "As", "In", "P", "In", "P", "In", "P", "In", "As", "In", "As", "In", "P", "In", "P", "In", "P", "In", "P", "In", "P", "In", "P", "In", "P", "In", "As", "In", "P", "In", "As", "In", "As", "In", "P", "In", "P", "In", "P", "Hg", "S", "Cd", "S", "Cd", "S", "Cd", "S", "Cd", "S", "Cd", "S", "Cd", "S", "Cd", "S", "Cd", "S", "Cd", "S", "Cd", "S", "Cd", "S", "Cd", "S", "Cd", "S", "Cd", "S", "Cd", "S", "Hg", "S", "Cd", "S", "Cd", "S", "Cd", "S", "Cd", "S", "Cd", "S", "Cd", "S", "Cd", "S", "Cd", "S", "Cd", "S", "Cd", "S", "Cd", "S", "Cd", "S", "Cd", "S", "Cd", "S", "Cd", "S"], "positions_A": [[0.005, 11.739, 1.011], [0.009, 1.425, 3.183], [2.123, 2.95, 3.222], [2.077, 4.4, 1.045], [8.322, 11.729, 5.343], [0.009, 1.429, 7.408], [2.078, 2.902, 7.373], [2.077, 4.406, 5.313], [0.003, 5.971, 1.058], [0.007, 7.384, 3.187], [2.04, 8.896, 3.177], [2.083, 10.29, 1.044], [0.042, 5.933, 5.298], [0.006, 7.386, 7.406], [2.084, 8.85, 7.415], [2.084, 10.29, 5.311], [4.155, 11.765, 1.057], [4.151, 1.421, 3.184], [6.198, 2.912, 3.18], [6.246, 4.405, 1.043], [4.161, 11.755, 5.298], [4.152, 1.424, 7.408], [6.245, 2.864, 7.412], [6.246, 4.408, 5.312], [4.159, 5.943, 1.01], [4.156, 7.383, 3.187], [6.284, 8.886, 3.183], [6.239, 10.291, 1.044], [4.12, 5.904, 5.345], [4.155, 7.39, 7.405], [6.239, 8.84, 7.408], [6.239, 10.289, 5.31], [0.005, 11.739, 9.485], [0.009, 1.425, 11.657], [2.123, 2.95, 11.695], [2.077, 4.4, 9.519], [8.322, 11.729, 13.817], [0.009, 1.429, 15.882], [2.078, 2.902, 15.847], [2.077, 4.406, 13.787], [0.003, 5.971, 9.532], [0.007, 7.384, 11.661], [2.04, 8.896, 11.651], [2.083, 10.29, 9.518], [0.042, 5.933, 13.772], [0.006, 7.386, 15.88], [2.084, 8.85, 15.888], [2.084, 10.29, 13.784], [4.155, 11.765, 9.531], [4.151, 1.421, 11.658], [6.198, 2.912, 11.654], [6.246, 4.405, 9.517], [4.161, 11.755, 13.772], [4.152, 1.424, 15.882], [6.245, 2.864, 15.886], [6.246, 4.408, 13.786], [4.159, 5.943, 9.484], [4.156, 7.383, 11.661], [6.284, 8.886, 11.657], [6.239, 10.291, 9.518], [4.12, 5.904, 13.819], [4.155, 7.39, 15.879], [6.239, 8.84, 15.882], [6.239, 10.289, 13.784], [0.0, 11.765, 17.981], [0.0, 1.489, 20.064], [2.085, 2.941, 20.046], [2.081, 4.42, 17.981], [0.0, 11.757, 22.113], [0.0, 1.489, 24.162], [2.085, 2.941, 24.18], [2.081, 4.421, 22.113], [0.0, 5.88, 17.981], [0.0, 7.36, 20.047], [2.08, 8.819, 20.051], [2.097, 10.29, 17.981], [0.0, 5.879, 22.113], [0.0, 7.36, 24.179], [2.08, 8.819, 24.175], [2.082, 10.302, 22.113], [4.161, 0.003, 17.981], [4.161, 1.477, 20.048], [6.238, 2.941, 20.046], [6.242, 4.42, 17.981], [4.161, 11.765, 22.113], [4.161, 1.477, 24.178], [6.238, 2.941, 24.18], [6.241, 4.421, 22.113], [4.161, 5.882, 17.981], [4.161, 7.359, 20.047], [6.243, 8.819, 20.051], [6.226, 10.29, 17.981], [4.161, 5.881, 22.113], [4.161, 7.359, 24.178], [6.243, 8.819, 24.175], [6.241, 10.302, 22.113], [0.0, 11.765, 26.245], [0.0, 1.489, 28.328], [2.085, 2.941, 28.311], [2.081, 4.42, 26.245], [0.0, 11.757, 30.377], [0.0, 1.489, 32.426], [2.085, 2.941, 32.444], [2.081, 4.421, 30.377], [0.0, 5.88, 26.245], [0.0, 7.36, 28.311], [2.08, 8.819, 28.315], [2.097, 10.29, 26.245], [0.0, 5.879, 30.377], [0.0, 7.36, 32.443], [2.08, 8.819, 32.439], [2.082, 10.302, 30.377], [4.161, 0.003, 26.245], [4.161, 1.477, 28.312], [6.238, 2.941, 28.311], [6.242, 4.42, 26.245], [4.161, 11.765, 30.377], [4.161, 1.477, 32.442], [6.238, 2.941, 32.444], [6.241, 4.421, 30.377], [4.161, 5.882, 26.245], [4.161, 7.359, 28.312], [6.243, 8.819, 28.315], [6.226, 10.29, 26.245], [4.161, 5.881, 30.377], [4.161, 7.359, 32.443], [6.243, 8.819, 32.439], [6.241, 10.302, 30.377]]}, "superlattice_after_relaxing": {"cell_A": [[8.323, 0.0, 0.0], [0.0, 11.77, 0.0], [0.0, 0.0, 33.476]], "symbols": ["In", "As", "In", "As", "In", "P", "In", "P", "In", "P", "In", "P", "In", "P", "In", "P", "In", "P", "In", "As", "In", "P", "In", "As", "In", "As", "In", "P", "In", "P", "In", "P", "In", "As", "In", "As", "In", "P", "In", "P", "In", "P", "In", "P", "In", "P", "In", "P", "In", "P", "In", "As", "In", "P", "In", "As", "In", "As", "In", "P", "In", "P", "In", "P", "Hg", "S", "Cd", "S", "Cd", "S", "Cd", "S", "Cd", "S", "Cd", "S", "Cd", "S", "Cd", "S", "Cd", "S", "Cd", "S", "Cd", "S", "Cd", "S", "Cd", "S", "Cd", "S", "Cd", "S", "Cd", "S", "Hg", "S", "Cd", "S", "Cd", "S", "Cd", "S", "Cd", "S", "Cd", "S", "Cd", "S", "Cd", "S", "Cd", "S", "Cd", "S", "Cd", "S", "Cd", "S", "Cd", "S", "Cd", "S", "Cd", "S", "Cd", "S"], "positions_A": [[0.003, 11.779, 1.089], [0.01, 1.559, 3.187], [2.123, 3.088, 3.235], [2.074, 4.458, 1.025], [8.322, 11.852, 5.343], [0.01, 1.547, 7.413], [2.078, 3.021, 7.395], [2.078, 4.522, 5.338], [0.001, 5.993, 1.164], [0.008, 7.502, 3.211], [2.042, 9.019, 3.201], [2.083, 10.361, 1.055], [0.04, 6.046, 5.316], [0.006, 7.501, 7.417], [2.084, 8.966, 7.433], [2.083, 10.408, 5.334], [4.157, 11.797, 1.164], [4.149, 1.551, 3.206], [6.196, 3.047, 3.17], [6.248, 4.462, 0.994], [4.162, 11.875, 5.313], [4.153, 1.545, 7.42], [6.246, 2.985, 7.43], [6.246, 4.519, 5.323], [4.16, 5.969, 1.078], [4.155, 7.497, 3.19], [6.282, 9.003, 3.218], [6.238, 10.364, 1.077], [4.122, 6.019, 5.351], [4.156, 7.504, 7.412], [6.239, 8.956, 7.431], [6.239, 10.407, 5.34], [0.006, 11.856, 9.486], [0.008, 1.535, 11.66], [2.123, 3.059, 11.717], [2.076, 4.513, 9.544], [8.321, 11.843, 13.822], [0.007, 1.576, 15.859], [2.104, 2.992, 15.825], [2.08, 4.529, 13.799], [0.004, 6.086, 9.536], [0.007, 7.508, 11.652], [2.044, 9.019, 11.668], [2.084, 10.408, 9.534], [0.043, 6.056, 13.751], [0.008, 7.428, 15.881], [2.084, 8.866, 15.839], [2.087, 10.406, 13.812], [4.156, 11.881, 9.533], [4.15, 1.531, 11.658], [6.197, 3.023, 11.681], [6.248, 4.517, 9.542], [4.162, 11.885, 13.78], [4.148, 1.511, 15.899], [6.214, 2.953, 15.88], [6.244, 4.532, 13.809], [4.159, 6.055, 9.489], [4.157, 7.501, 11.662], [6.281, 9.009, 11.671], [6.239, 10.409, 9.534], [4.12, 6.035, 13.825], [4.153, 7.428, 15.931], [6.239, 8.845, 15.821], [6.235, 10.403, 13.809], [0.005, 11.843, 17.793], [0.001, 1.354, 20.061], [2.077, 2.806, 20.028], [2.08, 4.342, 17.968], [0.001, 11.63, 22.105], [0.001, 1.366, 24.153], [2.084, 2.822, 24.153], [2.082, 4.301, 22.085], [-0.001, 5.873, 17.87], [-0.002, 7.233, 20.034], [2.075, 8.694, 20.026], [2.076, 10.222, 17.978], [0.001, 5.763, 22.105], [-0.0, 7.24, 24.174], [2.079, 8.703, 24.157], [2.083, 10.177, 22.09], [4.158, -0.041, 17.899], [4.162, 1.353, 20.04], [6.246, 2.804, 20.05], [6.243, 4.341, 17.996], [4.161, 11.643, 22.106], [4.161, 1.353, 24.174], [6.239, 2.819, 24.159], [6.241, 4.304, 22.098], [4.162, 5.868, 17.913], [4.164, 7.246, 20.055], [6.248, 8.704, 20.014], [6.248, 10.221, 17.956], [4.161, 5.763, 22.112], [4.161, 7.243, 24.174], [6.243, 8.704, 24.154], [6.24, 10.178, 22.086], [-0.0, 11.644, 26.237], [0.001, 1.374, 28.321], [2.084, 2.829, 28.287], [2.08, 4.301, 26.221], [0.0, 11.612, 30.342], [-0.001, 1.35, 32.41], [2.076, 2.861, 32.455], [2.079, 4.304, 30.357], [0.0, 5.767, 26.248], [0.0, 7.231, 28.329], [2.08, 8.69, 28.297], [2.098, 10.169, 26.233], [0.0, 5.77, 30.416], [-0.002, 7.321, 32.465], [2.084, 8.832, 32.526], [2.084, 10.174, 30.354], [4.161, -0.113, 26.248], [4.16, 1.359, 28.323], [6.238, 2.825, 28.278], [6.242, 4.303, 26.22], [4.161, 11.628, 30.376], [4.162, 1.353, 32.46], [6.246, 2.862, 32.43], [6.244, 4.308, 30.339], [4.161, 5.764, 26.238], [4.161, 7.231, 28.311], [6.242, 8.69, 28.299], [6.224, 10.168, 26.233], [4.161, 5.76, 30.383], [4.163, 7.324, 32.41], [6.239, 8.842, 32.54], [6.239, 10.173, 30.359]]}, "run_times": ["r²SCAN+rVV10 relaxation of a strained layer in VASP, 2 runs (32 atoms): 1,056 to 1,573 s each on 16 vCPUs (AMD EPYC, Intel Xeon).", "r²SCAN and HSE06 levels of a strained layer in VASP, 2 runs (32 atoms): 1,546 to 2,013 s each on 16 vCPUs (AMD EPYC).", "r²SCAN levels of a strained layer, without and with spin–orbit coupling, in VASP, 2 runs (32 atoms): 509 to 784 s each on 16 vCPUs (AMD EPYC, Intel Xeon).", "r²SCAN relaxation of the superlattice in VASP (128 atoms): 2,757 s on 60 vCPUs (Intel Xeon)."]}